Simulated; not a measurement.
{"material": "amorphous SiO₂/largely crystalline HfO₂ with an oxide layer of 50% Be and 50% Ga", "family": "dipole layers between amorphous silica and largely crystalline hafnia", "design": {"dopant": "Be", "codopant": "Ga", "share": 50}, "added_cations_1e14_per_cm2": {"Be": 3.63, "Ga": 3.63}, "method": "Learned potentials made this structure. NEP89 quenched the two films, and PET-MAD relaxed them, and then, with every mass set to 25 u, melted the middle of the stack at 5000 K, held it at 3200 K for 4.5 ps, cooled it to 1400 K in 9 ps and then to 100 K, and relaxed it. r²SCAN at 500 eV (PAW, Γ point, dipole correction) then relaxed it for up to 12 steps, towards 0.12 eV/Å. Atoms tagged 0 stayed where the potentials put them, and those tagged 2 moved as one body. The undoped stacks' and crystalline oxides' values were calculated beforehand in the DFT code, with the same PAW files. A threshold shift is the vacuum step of a blank, which is the same stack with a layer of HfO₂, less this stack's.", "check_against_measurements": "This method missed its check: for six elements, differences between mean shifts were 0.32 V off, where 0.25 was allowed and predicting no change gives 0.44. That supports a large change's direction, and not its size. The other quantities are unchecked. No measured shift was compared for Be. No measured shift was compared for Ga.", "limits": "There is no silicon channel, gate metal or fixed charge, and the layer was put at the interface by hand. The potentials have no explicit long-range electrostatics. PET-MAD's energies favour large dipoles more than r²SCAN's do, so it probably exaggerates differences between layers. The slab's free faces can set its gap. The melt's height is fixed by an assumed volume for each oxide, which the added thickness mostly repeats.", "note": "This is one small glass. Its step scatters from glass to glass by 0.6 to 1.2 V, depending on the layer, so only the mean of many is a prediction. A state's shares are as the DFT code divides it among the atoms, and another division would give other shares.", "zero_of_the_shifts": "The blank only adds HfO₂ to HfO₂, which should shift nothing, yet its vacuum step lies 0.26 ± 0.05 V from that of the stack with no layer, for an unknown cause. So the zero of these shifts is unsure by about that much, and those from the blank were mostly more negative than the measured ones.", "threshold_shift_of_all_cells_V": {"mean": 0.03, "standard_error": 0.076, "cells": 126, "mean_from_the_stack_with_no_layer": 0.293}, "r2SCAN": {"vacuum_step_hafnia_less_silica_eV": -2.424, "slab_gap_eV": 4.137, "highest_filled_state_shares": {"O": 0.94, "Si": 0.03, "Hf": 0.0, "Be": 0.02, "Ga": 0.0}, "lowest_empty_state_shares": {"O": 0.39, "Si": 0.0, "Hf": 0.61, "Be": 0.0, "Ga": 0.0}, "threshold_shift_V": 0.831, "largest_force_left_eV_per_angstrom": 0.063, "dopants": {"Be": {"effective_coordination_number": 3.37, "oxygen_bond_angstrom": 1.61, "share_of_its_oxygens_on_Si": 0.43, "share_of_its_oxygens_on_Hf": 0.36}, "Ga": {"effective_coordination_number": 4.69, "oxygen_bond_angstrom": 1.928, "share_of_its_oxygens_on_Si": 0.43, "share_of_its_oxygens_on_Hf": 0.43}}, "Si_O_Si_bridges": 41, "oxygens_on_one_Si": 14, "O_O_bonds": 0}, "structure_from_the_learned_potentials": {"cell_angstrom": [10.5, 10.5, 28.0], "elements": "O O O Si O Si O Si O O O Si Si O Si O Si O O Si O O O Si Si O O O Si Si O Si O Si O Si O Si O Si O O Si O Si O O O O Si O O O O O O O O O O Si O Si O Si O O O O O Si O O O O O Hf O Hf Hf Hf Hf O O O O Hf O O Hf O O Hf O O Hf O O Hf O O O Hf O O O O Hf O Hf Hf O O O Hf O Hf O Hf O Hf O O Hf O O O O O O O O O O Hf Hf O Hf O Hf O O Hf O Be Ga O Ga O O O O Be Be Be O O Ga O Ga O O", "tags": "000101100101110000010110110111000110101010011011010010101100001101010001111121112211212122222212221121112121221222111212111222212112112122122112111111111111111111", "positions_angstrom": [[5.747, 2.725, 7.638], [1.735, 3.892, 5.669], [0.318, 4.396, 7.816], [6.372, 2.862, 9.142], [6.294, 5.914, 7.498], [3.479, 7.126, 15.431], [1.26, 3.774, 10.094], [0.259, 4.372, 6.188], [9.318, 0.576, 5.408], [8.049, 5.146, 12.072], [5.131, 6.697, 5.402], [9.7, 9.835, 10.678], [0.573, 5.012, 9.291], [1.854, 2.399, 12.479], [8.843, 1.992, 6.068], [10.344, 5.91, 5.785], [7.461, 5.685, 8.6], [9.013, 8.357, 6.047], [1.593, 8.544, 7.772], [6.669, 10.383, 10.346], [6.5, 4.325, 5.447], [5.698, 9.22, 9.68], [9.877, 9.845, 12.273], [5.953, 2.95, 6.049], [1.532, 8.033, 9.306], [6.776, 7.474, 12.664], [3.918, 0.04, 8.634], [9.772, 5.424, 10.182], [9.64, 5.526, 11.813], [4.255, 8.979, 8.986], [9.634, 3.344, 5.578], [9.035, 6.769, 6.249], [1.346, 0.962, 8.44], [1.617, 3.749, 11.695], [2.723, 5.705, 15.607], [6.416, 5.857, 5.869], [0.277, 8.743, 10.068], [2.049, 9.017, 6.289], [6.843, 1.336, 9.536], [10.226, 0.905, 8.471], [7.173, 6.509, 9.987], [4.352, 7.884, 7.741], [3.193, 3.701, 6.397], [1.426, 6.408, 9.254], [6.893, 6.204, 11.575], [0.735, 9.336, 5.432], [3.011, 8.431, 9.92], [5.408, 5.582, 11.614], [9.304, 1.963, 7.637], [4.656, 4.15, 11.58], [8.743, 6.346, 7.822], [9.842, 10.011, 7.744], [0.375, 4.616, 12.388], [4.4, 3.028, 5.484], [8.101, 9.566, 10.409], [3.531, 5.275, 6.878], [3.07, 4.574, 11.644], [7.709, 5.081, 17.036], [7.236, 1.981, 5.733], [2.794, 10.474, 6.396], [9.833, 9.723, 6.144], [7.792, 6.409, 5.294], [0.265, 1.068, 15.665], [5.263, 3.335, 10.289], [3.943, 6.858, 6.504], [9.905, 0.816, 10.039], [7.516, 4.09, 8.917], [0.512, 2.394, 16.727], [2.828, 7.73, 5.691], [3.059, 2.506, 7.519], [2.815, 0.906, 7.749], [4.854, 3.544, 13.089], [0.4, 7.725, 17.023], [7.599, 2.647, 17.203], [3.78, 4.799, 17.854], [5.335, 4.16, 15.51], [0.572, 5.486, 22.276], [4.458, 7.483, 16.714], [9.319, 3.896, 17.523], [0.703, 1.122, 18.61], [2.323, 8.15, 21.171], [7.57, 5.486, 22.276], [7.579, 7.894, 17.039], [9.971, 8.692, 15.062], [7.572, 6.738, 20.692], [7.566, 10.401, 16.82], [9.321, 8.149, 21.174], [5.782, 2.588, 19.051], [7.569, 4.014, 20.888], [5.818, 2.899, 21.178], [0.57, 9.265, 20.888], [9.319, 4.338, 22.703], [7.572, 0.234, 22.282], [7.569, 1.488, 20.7], [4.404, 6.669, 14.117], [0.571, 0.233, 22.282], [5.825, 9.587, 22.703], [2.321, 4.336, 22.705], [2.408, 3.75, 16.851], [2.339, 0.08, 18.821], [7.574, 9.267, 20.884], [5.781, 7.951, 18.953], [7.627, 6.505, 18.539], [4.898, 9.1, 14.136], [5.816, 1.53, 22.654], [7.553, 9.776, 14.206], [2.319, 6.778, 22.643], [0.511, 6.544, 18.585], [5.821, 6.781, 22.645], [4.069, 5.486, 22.274], [5.897, 3.912, 17.447], [4.067, 4.013, 20.885], [9.319, 9.585, 22.706], [9.322, 1.528, 22.654], [9.282, 9.103, 17.261], [9.334, 7.886, 18.995], [5.886, 9.168, 17.247], [2.318, 1.526, 22.656], [8.928, 8.59, 13.392], [5.818, 4.34, 22.7], [4.012, 1.122, 18.503], [2.792, 3.291, 14.868], [5.822, 0.062, 18.709], [2.319, 2.896, 21.18], [0.57, 6.738, 20.69], [4.071, 6.739, 20.69], [2.323, 9.584, 22.701], [5.943, 5.414, 18.831], [9.323, 6.779, 22.648], [9.302, 0.063, 18.743], [2.352, 7.329, 18.991], [0.57, 1.486, 20.698], [2.258, 2.639, 18.788], [4.21, 2.378, 16.908], [9.319, 2.898, 21.179], [4.189, 6.571, 18.618], [4.068, 1.487, 20.698], [5.824, 8.15, 21.171], [9.303, 5.343, 18.934], [4.073, 0.233, 22.281], [4.075, 9.266, 20.887], [9.292, 1.183, 15.114], [7.573, 1.208, 18.576], [0.571, 4.013, 20.888], [7.815, 0.597, 15.184], [3.981, 4.75, 14.309], [6.444, 1.375, 14.764], [5.943, 0.049, 13.531], [1.607, 0.833, 14.779], [0.408, 10.413, 16.842], [9.717, 6.988, 12.48], [6.077, 0.274, 11.774], [0.841, 8.286, 15.657], [5.426, 7.749, 13.507], [2.432, 1.956, 13.838], [0.742, 4.862, 17.414], [4.211, 10.226, 16.724], [4.928, 2.376, 14.932], [3.918, 1.069, 14.017], [3.361, 10.119, 15.05], [2.406, 8.385, 15.199], [9.409, 2.609, 19.039]]}, "structure_after_r2SCAN": {"cell_angstrom": [10.5, 10.5, 28.0], "elements": "O O O Si O Si O Si O O O Si Si O Si O Si O O Si O O O Si Si O O O Si Si O Si O Si O Si O Si O Si O O Si O Si O O O O Si O O O O O O O O O O Si O Si O Si O O O O O Si O O O O O Hf O Hf Hf Hf Hf O O O O Hf O O Hf O O Hf O O Hf O O Hf O O O Hf O O O O Hf O Hf Hf O O O Hf O Hf O Hf O Hf O O Hf O O O O O O O O O O Hf Hf O Hf O Hf O O Hf O Be Ga O Ga O O O O Be Be Be O O Ga O Ga O O", "tags": "000101100101110000010110110111000110101010011011010010101100001101010001111121112211212122222212221121112121221222111212111222212112112122122112111111111111111111", "positions_angstrom": [[5.747, 2.725, 7.638], [1.735, 3.892, 5.669], [0.318, 4.396, 7.816], [6.439, 2.807, 9.094], [6.294, 5.914, 7.498], [3.687, 6.865, 15.232], [1.525, 3.756, 10.03], [0.259, 4.372, 6.188], [9.318, 0.576, 5.408], [8.187, 4.91, 12.018], [5.131, 6.697, 5.402], [9.73, 9.75, 10.598], [0.72, 4.955, 9.267], [2.078, 2.152, 12.276], [8.843, 1.992, 6.068], [10.344, 5.91, 5.785], [7.461, 5.685, 8.6], [9.013, 8.357, 6.047], [1.593, 8.544, 7.772], [6.776, 10.322, 10.217], [6.5, 4.325, 5.447], [5.738, 9.201, 9.605], [9.84, 9.683, 12.197], [5.953, 2.95, 6.049], [1.591, 7.996, 9.287], [6.995, 7.256, 12.634], [3.918, 0.04, 8.634], [9.913, 5.252, 10.172], [9.785, 5.27, 11.789], [4.273, 8.984, 8.964], [9.634, 3.344, 5.578], [9.035, 6.769, 6.249], [1.346, 0.962, 8.44], [1.788, 3.569, 11.636], [2.94, 5.446, 15.432], [6.416, 5.857, 5.869], [0.328, 8.67, 10.044], [2.049, 9.017, 6.289], [6.948, 1.285, 9.429], [10.226, 0.905, 8.471], [7.296, 6.472, 10.011], [4.352, 7.884, 7.741], [3.193, 3.701, 6.397], [1.526, 6.372, 9.232], [7.06, 6.001, 11.547], [0.735, 9.336, 5.432], [3.051, 8.422, 9.916], [5.569, 5.402, 11.554], [9.304, 1.963, 7.637], [4.799, 3.984, 11.529], [8.743, 6.346, 7.822], [9.842, 10.011, 7.744], [0.486, 4.31, 12.356], [4.4, 3.028, 5.484], [8.173, 9.462, 10.202], [3.531, 5.275, 6.878], [3.224, 4.441, 11.791], [8.013, 4.727, 16.776], [7.236, 1.981, 5.733], [2.794, 10.474, 6.396], [9.833, 9.723, 6.144], [7.792, 6.409, 5.294], [0.543, 0.712, 15.425], [5.287, 3.188, 10.213], [3.943, 6.858, 6.504], [9.942, 0.771, 10.049], [7.516, 4.09, 8.917], [0.814, 2.015, 16.497], [2.828, 7.73, 5.691], [3.059, 2.506, 7.519], [2.815, 0.906, 7.749], [5.108, 3.299, 12.967], [0.686, 7.35, 16.765], [7.9, 2.299, 16.966], [4.029, 4.455, 17.674], [5.535, 3.943, 15.339], [0.891, 5.065, 22.012], [4.715, 7.191, 16.484], [9.619, 3.536, 17.274], [1.014, 0.725, 18.354], [2.642, 7.73, 20.908], [7.89, 5.066, 22.012], [7.868, 7.55, 16.776], [10.18, 8.407, 14.892], [7.892, 6.318, 20.429], [7.868, 10.078, 16.622], [9.64, 7.729, 20.911], [6.09, 2.202, 18.796], [7.889, 3.594, 20.625], [6.138, 2.478, 20.914], [0.89, 8.844, 20.625], [9.639, 3.918, 22.44], [7.892, -0.186, 22.018], [7.888, 1.068, 20.437], [4.601, 6.419, 13.924], [0.89, -0.187, 22.019], [6.145, 9.166, 22.44], [2.64, 3.916, 22.442], [2.697, 3.388, 16.661], [2.653, -0.302, 18.557], [7.893, 8.847, 20.621], [6.1, 7.576, 18.692], [7.924, 6.137, 18.262], [5.061, 8.864, 13.922], [6.135, 1.11, 22.391], [7.667, 9.458, 14.157], [2.639, 6.358, 22.38], [0.812, 6.176, 18.32], [6.14, 6.361, 22.382], [4.389, 5.066, 22.01], [6.195, 3.559, 17.204], [4.387, 3.593, 20.622], [9.638, 9.165, 22.443], [9.642, 1.108, 22.391], [9.567, 8.74, 17.019], [9.636, 7.501, 18.74], [6.179, 8.829, 16.988], [2.638, 1.106, 22.393], [9.041, 8.317, 13.285], [6.138, 3.92, 22.436], [4.325, 0.749, 18.234], [3.004, 3.005, 14.664], [6.125, -0.317, 18.471], [2.638, 2.476, 20.917], [0.89, 6.317, 20.427], [4.391, 6.318, 20.427], [2.643, 9.164, 22.438], [6.238, 5.053, 18.563], [9.643, 6.359, 22.384], [9.624, -0.312, 18.504], [2.648, 6.982, 18.75], [0.89, 1.066, 20.435], [2.566, 2.249, 18.556], [4.505, 2.055, 16.668], [9.638, 2.478, 20.916], [4.482, 6.228, 18.355], [4.387, 1.067, 20.435], [6.143, 7.73, 20.908], [9.593, 4.97, 18.68], [4.392, -0.187, 22.018], [4.395, 8.846, 20.624], [9.561, 0.834, 14.91], [7.883, 0.848, 18.324], [0.89, 3.593, 20.625], [8.058, 0.313, 15.025], [4.133, 4.51, 14.134], [6.726, 1.155, 14.604], [6.137, -0.176, 13.399], [1.881, 0.507, 14.52], [0.728, 10.034, 16.576], [9.905, 6.721, 12.459], [6.304, 0.214, 11.684], [1.083, 8.017, 15.438], [5.6, 7.516, 13.373], [2.694, 1.689, 13.621], [1.04, 4.482, 17.206], [4.51, 9.917, 16.479], [5.215, 2.164, 14.677], [4.194, 0.831, 13.813], [3.593, 9.86, 14.819], [2.628, 8.125, 15.008], [9.718, 2.23, 18.783]]}, "run_times": ["melt and quench of 2 cells with the learned potential PET-MAD, 64 runs (162 atoms): 2,162 to 5,181 s each on 4 vCPUs (AMD EPYC, Intel Xeon).", "r²SCAN relaxation, 127 runs (162 atoms): 99 to 544 s each on 16 vCPUs (AMD EPYC, Intel Xeon).", "HSE06 single point, 4 runs (162 atoms): 390 to 727 s each on 16 vCPUs (AMD EPYC, Intel Xeon)."]}